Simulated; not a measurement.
{"formula": "Hf2FeB2", "space_group": "Cmmm", "property": "Bader charges", "method": {"name": "r²SCAN, with Bader's analysis of the density", "program": "our DFT code", "known_error": "In our tests on over 100 crystals, our DFT code's and VASP's mean charges of an element differed by 0.01 e in the median, and by about 0.3 e at most, in perchlorates, where our DFT code's match a calculation with all the electrons."}, "notes": ["A Bader charge is not an oxidation state: in a salt it's usually smaller, and in an alloy it also counts how the atoms share the space.", "Our own script averages the atoms' charges, and gives any maximum of the density on a bond between two like atoms of a non-metal or metalloid to those atoms.", "Electrons between the atoms, as in an electride, count as an atom's unless the density has a maximum there.", "The values leave out spin–orbit coupling.", "The remaining notes are on the crystal's structure and ground state.", "r²SCAN puts the magnetic metals Cr, Fe and Co too low in energy beside many of their compounds, so one that has been made can seem unstable, most of all where that element is among its competing phases.", "r²SCAN can give a metal moments that are too large, or that the real one lacks, and can choose the wrong order."], "structure": {"cell": {"a": 3.164, "b": 11.563, "c": 3.373}, "sites": [["Hf", "4i", 0, 0.1318, 0], ["Fe", "2c", 0.5, 0, 0.5], ["B", "4j", 0, 0.2908, 0.5]], "relaxed_in": "r²SCAN", "starting_structure": "a calculated one from the Open Quantum Materials Database"}, "values": {"mean_charges_e": {"Hf": 1.58, "Fe": -0.83, "B": -1.16}, "mean_basin_volumes_Å3": {"Hf": 12.5, "Fe": 15.8, "B": 10.5}}, "ground_state": {"method": "r²SCAN", "program": "our DFT code", "energy_above_hull_meV_per_atom": 76, "magnetic_order": "antiferromagnetic"}, "run_times": {"this_property": ["Our DFT code, r²SCAN single point with Bader charges (10 atoms, 864 k-points, spin-polarised): 32 s on 16 vCPUs (AMD EPYC)."]}}